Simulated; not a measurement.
{"formula": "BaAlBO4", "space_group": "Cm", "property": "band gap under pressure", "method": {"name": "r²SCAN, from cells of slightly less and more volume with the shape and atoms relaxed, at 0 K", "program": "dft", "known_error": "In our tests of r²SCAN on nine mostly stiff crystals without moments, the gap's dE/d ln V was on average 1.0 eV from the measured one and its dE/dP 7 meV per GPa, though a soft crystal's error per GPa can be many times that."}, "notes": ["The remaining notes are on the crystal's structure and ground state.", "The gap in r²SCAN is typically 20 to 30% too narrow, by our tests."], "caution": "Some of these results are doubtful; see the notes after them.", "structure": {"cell": {"a": 8.806, "b": 5.204, "c": 5.036, "beta": 124.73}, "sites": [["Ba", "2a", 0, 0, 0], ["Al", "2a", 0.4825, 0, 0.4853], ["B", "2a", 0.7306, 0, 0.2335], ["O", "2a", 0.5665, 0, 0.2445], ["O", "2a", 0.6664, 0, 0.8917], ["O", "4b", 0.3439, 0.2695, 0.3984]], "relaxed_in": "r²SCAN", "starting_structure": "a calculated one, made by putting other elements into a structure from the Materials Project or the Crystallography Open Database and relaxing it with the learned potential PET-OMat"}, "values": {"gap_slope_with_pressure_meV_per_GPa": 53.1, "gap_slope_with_log_volume_eV": -5.62, "least_direct_gap_slope_with_log_volume_eV": -5.35, "hydrostatic_bulk_modulus_GPa": 106}, "ground_state": {"method": "r²SCAN", "program": "dft", "energy_above_hull_meV_per_atom": 26, "band_gap_eV": 4.93, "magnetic_order": "none"}, "notes_on_the_results": {"notes": ["With 2% less and more volume (steps of 0.02 in ln V), and the shape and atoms relaxed, the pressure changes by +2.17 and −2.06 GPa, which is a bulk modulus of 106 GPa. Each 1% of volume changes a by 0.39%, b by 0.20% and c by 0.49%, and the angles too.", "The r²SCAN gap changes by +112 meV when squeezed and by −113 meV when stretched, so dE/d ln V is −5.62 eV and dE/dP is 53.1 meV per GPa.", "The least direct gap changes by +105 meV when squeezed and by −109 meV when stretched, so its dE/d ln V is −5.35 eV and its dE/dP is 50.5 meV per GPa.", "In this method a strain lowers the structure's energy, so it is mechanically unstable, and these results are for it with its symmetry kept."]}, "run_times": {"this_property": ["r²SCAN relaxation in a fixed cell, 7 runs (7 atoms, 384 k-points): from 9 s (1 step) to 15 s (5 steps) on 16 vCPUs (AMD EPYC), summing to 81 s.", "r²SCAN single point with band energies, 3 runs (7 atoms, 105 k-points, bands at 78 k-points): 12 s each on 4 vCPUs (AMD EPYC), summing to 36 s.", "Together these used 24 vCPU-minutes."]}}